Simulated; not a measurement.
{"formula": "MgRh3B", "space_group": "P6_3/mmc", "property": "relaxed structure and formation energy", "method": {"name": "r²SCAN", "program": "dft", "known_error": "On alloys and other crystals with few anions or none in our tests, it missed measured formation enthalpies by 0.05 eV per atom and volumes by 1.5% on average. Its competing phases and elements may have used any of our builds. Put on one zero, their energies agreed within 0.13 meV per atom in nine of ten, but about one magnetic run in fifty ended in another state."}, "notes": ["A learned potential took the relaxation's first steps, and DFT finished it. No distortion of lower symmetry was looked for, except any that an order of spins or orbitals brings, so the crystal may be unstable against one.", "The hull is built from a list of measured and predicted phases of these elements, in the same method. Most of those were relaxed by a learned potential and then loosely by DFT, which in a few left the potential's cell as it was.", "In our tests the cohesive energies of 22 transition metals missed by 0.4 eV per atom on average, and a compound carries its elements' errors in proportion.", "The states at the Fermi level are averaged over about 0.1 eV.", "The formation energy is relative to hcp Mg, fcc Rh and α-rhombohedral B.", "Our list of phases has no other structure of this formula, so none was compared."], "structure": {"cell": {"a": 5.627, "c": 4.826}, "sites": [["Mg", "2c", "1/3", "2/3", 0.25], ["Rh", "6h", 0.8276, 0.6552, 0.25], ["B", "2a", 0, 0, 0]], "relaxed_in": "r²SCAN", "before_relaxation": {"source": "a calculated one from the Alexandria database", "space_group": "P6_3/mmc", "cell": {"a": 5.682, "c": 4.86}, "sites": [["Mg", "2c", "1/3", "2/3", 0.25], ["Rh", "6h", 0.8274, 0.6548, 0.25], ["B", "2a", 0, 0, 0]]}}, "values": {"formation_energy_eV_per_atom": -0.396, "energy_above_hull_meV_per_atom": 66, "cohesive_energy_eV_per_atom": 5.24, "band_gap_eV": 0.0, "states_at_fermi_level_per_eV_per_atom": 0.82, "unenhanced_sommerfeld_coefficient_mJ_per_K2_per_mol_of_atoms": 1.93, "density_g_per_cm3": 8.63, "volume_Å3_per_atom": 13.23, "magnetic_order": "none", "dimensions_of_bonding": 3, "is_polar": false, "nearest_neighbours_Å": {"Rh–B": 2.07, "Mg–Rh": 2.81}, "neighbours": {"Mg": "12 Rh (6 at 2.81 and 6 at 2.88 Å) [anticuboctahedron]", "Rh": "2 B at 2.07 Å (71° apart), 8 Rh (2 at 2.72, 2 at 2.91 and 4 at 2.94 Å) and 4 Mg (2 at 2.81 and 2 at 2.88 Å)", "B": "6 Rh at 2.07 Å [BRh₆ octahedron]"}, "lowest_mixture_of_other_formulas": [{"formula": "Mg2Rh5B3", "space_group": "P4/mbm", "share_of_atoms": 0.4, "formation_energy_eV_per_atom": -0.557, "structure_is_by_analogy": true}, {"formula": "Mg3Rh5B2", "space_group": "P4/mbm", "share_of_atoms": 0.4, "formation_energy_eV_per_atom": -0.598, "structure_is_from": "the Materials Project"}, {"formula": "Rh", "share_of_atoms": 0.2}], "energy_above_that_mixture_meV_per_atom": 66}, "notes_on_the_results": {"notes": ["No lower state came from starting with parallel or opposed spins."]}, "run_times": {"relaxation_and_ground_state": ["The learned potential PET-MAD, first guess at the structure, which DFT may not use (10 atoms): 10 s on 4 vCPUs (AMD EPYC).", "r²SCAN single point, 10 runs (10 atoms): from 10 s (392 k-points, light settings) to 46 s (392 k-points, spin-polarised, light settings) on 4 vCPUs (Intel Xeon), summing to 3.6 min.", "r²SCAN single point, 2 runs (20 atoms, 192 k-points, spin-polarised, light settings): 14 to 27 s each on 16 vCPUs (Intel Xeon).", "r²SCAN relaxation (10 atoms, 392 k-points, 6 steps): 19 s on 4 vCPUs (Intel Xeon).", "r²SCAN relaxation (10 atoms, 810 k-points, 5 steps): 6 s on 16 vCPUs (AMD EPYC).", "r²SCAN single point with band energies (10 atoms, 392 k-points, bands at 152 k-points): 13 s on 16 vCPUs (Intel Xeon).", "Together these used 32 vCPU-minutes."]}}